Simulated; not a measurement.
{"formula": "GaPuO3", "space_group": "Pnma", "property": "magnetic ground state among collinear orders", "method": {"name": "r²SCAN+U (U = 1 eV on Pu)", "program": "dft", "known_error": "Our tests don't give its error for the magnetic order of a compound of Np or Pu, and it can choose the wrong order, or give one to a crystal that really has none."}, "notes": ["The moments are spins alone, and a site's is that within a sphere whose radius is about 0.4 of its atom's shortest bond.", "The values with spin–orbit coupling rest on a further run, with no atom moved and the spins started along c. All the others leave it out. A small change in an actinide's spin doesn't show that the coupling matters little.", "The moments on plutonium are the spins alone, without the orbital moment, which opposes the spin and is usually as large or larger. The real moments on plutonium, and their order, may be quite different, or they may vanish. With five 5f electrons plutonium's real moment is about 1 μB at most, and with six it is zero, so a larger spin here doesn't mean a larger real moment."], "caution": "Some of these results are doubtful; see the notes after them.", "values": {"magnetic_order": "ferromagnetic", "kind_of_order_is_decided_in_this_method": false, "net_moment_μB_per_formula_unit": 5.0, "magnetisation_T": 1.01, "site_moments_μB": {"Pu": 4.46}, "with_spin_orbit": {"sizes_of_spin_moments_μB": {"Pu": 4.3}, "net_spin_moment_μB_per_formula_unit": 4.86}, "without_it_on_the_same_k_points": {"sizes_of_spin_moments_μB": {"Pu": 4.46}, "net_spin_moment_μB_per_formula_unit": 5.0}, "list_of_orders": [{"order": "spins opposed in all of the Pu–Pu pairs at 3.84 Å, none at 5.29 Å and none at 5.49 Å", "energy_meV_per_magnetic_atom": -0.1}, {"order": "spins opposed in all of the Pu–Pu pairs at 3.84 Å, half at 5.29 Å and none at 5.49 Å", "energy_meV_per_magnetic_atom": 0.0}, {"order": "parallel spins", "energy_meV_per_magnetic_atom": 0}, {"order": "spins opposed in all of the Pu–Pu pairs at 3.84 Å, all at 5.29 Å and none at 5.49 Å", "energy_meV_per_magnetic_atom": 0.1}]}, "structure": {"cell": {"a": 5.487, "b": 7.69, "c": 5.469}, "sites": [["Ga", "4a", 0, 0, 0], ["Pu", "4c", 0.032, 0.25, 0.4957], ["O", "4c", 0.4858, 0.25, 0.5714], ["O", "8d", 0.2058, 0.5359, 0.7068]], "relaxed_in": "r²SCAN+U (U = 1 eV on Pu)", "starting_structure": "a calculated one from the Open Quantum Materials Database"}, "ground_state": {"method": "r²SCAN+U", "program": "dft", "energy_above_hull_meV_per_atom": 38}, "notes_on_the_results": {"notes": ["By their coarse meshes of k-points, the list's energies can be several meV off.", "The lowest orders that were compared lie within 1 meV per magnetic atom of each other, so in this method the crystal would order only below about 10 K, if at all, unless other pairs of spins couple more strongly.", "The magnetic order is undecided, since the lowest states are too close to rank with confidence. One of them has opposed spins and no net moment, and the values are for another. The pairs that O bridges at over 140° are Pu–O–Pu at 5.29 to 5.49 Å (162 to 169°).", "No state is clearly lower than this one, of those found from 15 collinear starts. The list's distances and energies, per Pu, are from rougher runs with fewer k-points, on the structure relaxed from parallel spins. With the full k-points, and relaxed only where that promised a gain, the best other state lies 0.1 meV per Pu lower. That is so slight that parallel spins are shown by convention. The gap depends on the order: in r²SCAN+U and on the same k-points, another state, with opposed spins and no net moment, has a gap that is 0.26 eV wider. In the rougher runs, an opposed order at +0.1 meV per Pu has a gap in r²SCAN+U that is 0.33 eV wider than parallel spins'. The list leaves out further states, from +0.3 up.", "The electrons with a U may settle in several states, and this is the lowest that a search found in this cell."]}}